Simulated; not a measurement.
{"formula": "YFeO4", "space_group": "I4_1/amd", "property": "effective masses", "method": {"name": "r²SCAN+U without spin–orbit coupling or phonons, as the bare bands' conductivity masses, averaged over each edge's carriers at 300 K", "program": "The DFT code and BoltzTraP2 26.3.1", "known_error": "We have no test on magnets, whose masses depend strongly on the functional and the U."}, "notes": ["A carrier's mass is the harmonic mean over directions.", "The distance to the next band is the least at one k-point, among the states within 0.1 eV of the edge.", "A density-of-states mass is that of one band with both spins which would hold as many carriers.", "The moments are held in their order, which a real crystal may have lost at 300 K. Another order, even of nearly the same energy, can halve or double a heavy mass.", "These masses can depend strongly on the U, and with the same U two codes differed by a quarter in one of our tests. Real carriers in such a crystal may hop as small polarons, which are left out.", "Coordinates of k are in the reciprocal axes of the conventional cell.", "The remaining notes are on the crystal's structure and ground state.", "In our tests on oxides, the gap in r²SCAN with a U missed measured ones by 0.5 eV on average, and was about as often too wide as too narrow.", "r²SCAN+U can choose the wrong magnetic order, or give one to a crystal that really has none."], "caution": "Some of these results are doubtful; see the notes after them.", "structure": {"origin_choice": 2, "cell": {"a": 7.062, "c": 6.351}, "sites": [["Y", "4a", 0, 0.75, 0.125], ["Fe", "4b", 0, 0.25, 0.375], ["O", "16h", 0, 0.0743, 0.1894]], "relaxed_in": "r²SCAN+U (U = 2.5 eV on Fe)", "starting_structure": "a calculated one from the Alexandria database"}, "values": {"electron_mass_mₑ": 1.9, "electron_masses_by_direction_mₑ": {"in the ab plane": 2.2, "along c": 1.6}, "electron_density_of_states_mass_mₑ": 3.1, "effective_density_of_conduction_states_at_300_K_per_cm3": 1.4e+20, "conduction_bottom_at": "near k = (0.73, 0, 0)", "distance_to_the_next_conduction_band_of_its_spin_eV": 0.0, "distance_to_the_conduction_bottom_of_the_other_spin_eV": 0.97, "hole_mass_mₑ": 1.1, "hole_masses_by_direction_mₑ": {"in the ab plane": 1.8, "along c": 0.58}, "hole_density_of_states_mass_mₑ": 0.79, "effective_density_of_valence_states_at_300_K_per_cm3": 1.7e+19, "valence_top_at": "Γ", "distance_to_the_next_valence_band_of_its_spin_eV": 0.59, "distance_to_the_valence_top_of_the_other_spin_eV": 1.24}, "ground_state": {"method": "r²SCAN+U", "program": "dft", "energy_above_hull_meV_per_atom": 204, "magnetic_order": "ferromagnetic"}, "notes_on_the_results": {"notes": ["The gap of these bands, 0.31 eV, is well under HSE06's, 1.56, but HSE06 can overstate the gaps of such compounds, so either may be the nearer.", "The real crystal may be a metal, without these band edges.", "The remaining notes are on the crystal's structure and ground state.", "The gap depends on the magnetic order: on the k-points of the final runs in r²SCAN+U, an order with opposed spins at +5.9 meV per Fe has a gap about 0.5 eV wider than the given order's."]}, "run_times": {"this_property": ["r²SCAN+U single point with band energies, 6 runs (12 atoms, 256 k-points, spin-polarised): from 8 s (bands at 40 k-points) to 32 s (bands at 320 k-points) on 16 vCPUs (AMD EPYC), summing to 1.9 min.", "r²SCAN+U single point with band energies (12 atoms, 256 k-points, bands at 1 k-point, spin-polarised): 15 s on 4 vCPUs (AMD EPYC).", "BoltzTraP2, band interpolation and Boltzmann transport (12 atoms, 5 bands, 544 irreducible k-points): 21 s on 4 vCPUs (AMD EPYC).", "Together these used 32 vCPU-minutes."]}}